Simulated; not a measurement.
{"formula": "WFe2Ir", "space_group": "P4/mmm", "property": "electric field gradients and quadrupole couplings", "method": {"name": "r²SCAN", "program": "dft", "known_error": "These runs use the DFT code's usual PAW data, as the ground state did."}, "notes": ["The gradients are for atoms at rest. Vzz is the tensor's principal value of largest size. A coupling is the size of eQVzz/h, for the isotope's tabulated quadrupole moment Q (Stone, IAEA, INDC(NDS)-0833, 2021).", "Spin–orbit coupling is left out, which can move the gradients at and beside W and Ir. In our tests it moved some heavy elements' by next to nothing, and Bi's in Bi₂Se₃ by over half.", "We haven't compared a gradient at W with measurement, so the known error doesn't cover it.", "The gradients are those of the magnetic state, whose order, uneven filling of the orbitals or slight distortion can give a site a gradient or an asymmetry that the structure's symmetry forbids. Where it makes a site's atoms differ, the largest is given. An NQR line leaves out the hyperfine field of that order, which would split it.", "The remaining notes are on the crystal's structure and ground state.", "r²SCAN puts the magnetic metals Cr, Fe and Co too low in energy beside many of their compounds, so one that has been made can seem unstable, most of all where that element is among its competing phases.", "r²SCAN can give a metal moments that are too large, or that the real one lacks, and can choose the wrong order."], "caution": "Some of these results are doubtful; see the notes after them.", "values": {"sites": {"W": {"Vzz_1e21_V_per_m2": 2.67, "asymmetry": 0.0}, "Fe": {"Vzz_1e21_V_per_m2": 3.25, "asymmetry": 0.43}, "Ir": {"Vzz_1e21_V_per_m2": 11.0, "asymmetry": 0.0, "Vzz_axis": "along c", "isotope": "191Ir", "quadrupole_coupling_size_MHz": 218, "highest_NQR_line_MHz": 109}}}, "structure": {"cell": {"a": 3.846, "c": 3.558}, "sites": [["W", "1a", 0, 0, 0], ["Fe", "2e", 0, 0.5, 0.5], ["Ir", "1c", 0.5, 0.5, 0]], "relaxed_in": "r²SCAN", "starting_structure": "a calculated one from the Alexandria database"}, "ground_state": {"method": "r²SCAN", "program": "dft", "energy_above_hull_meV_per_atom": 144, "magnetic_order": "antiferromagnetic"}, "notes_on_the_results": {"notes": ["By Löwdin's projections in the DFT code, Ir's d orbitals hold 7.95 electrons, and dxy + dx²−y² − (dxz + dyz)/2 − dz² is −0.08, with z along the axis of Vzz. These counts move charge from anions to cations, so they compare only between sites with like neighbours, and to about 0.03 electron. A positive imbalance makes Vzz more positive, but uneven p orbitals, which aren't counted, often outweigh it.", "The gradient at Ir is less sure than the known error says.", "At W and Fe, a coarser mesh of k-points may change the gradient by up to a quarter, or by 0.04 × 10²¹ V/m² where it is small."]}, "run_times": {"this_property": ["r²SCAN single point with electric field gradients (4 atoms, 18,522 k-points, spin-polarised): 3.3 min on 16 vCPUs (Intel Xeon).", "r²SCAN single point with electric field gradients on a coarser k-mesh as a check (4 atoms, 7,200 k-points, spin-polarised): 4.1 min on 4 vCPUs (Intel Xeon).", "r²SCAN single point (4 atoms, 3,888 k-points, spin-polarised): 50 s on 16 vCPUs (AMD EPYC).", "Together these used 83 vCPU-minutes."]}}